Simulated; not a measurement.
{"formula": "Rb3TlW2S8", "space_group": "P-3m1", "property": "band gap", "method": {"name": "HSE06, without phonons or spin–orbit coupling, but for the values that name the coupling", "program": "dft", "known_error": "In our tests on 150 semiconductors to which it gave 1 to 4 eV, HSE06 missed the measured gap by 0.3 eV on average, and was up to about 1 eV too narrow in ionic ones."}, "notes": ["The change that spin–orbit coupling makes to the gap is from HSE06 made self-consistent with it.", "In our tests on 16 gaps under 4 eV, HSE06 with the coupling was 0.2 eV narrower than measured on average, and it can be 1 eV narrower in an ionic crystal."], "structure": {"cell": {"a": 7.247, "c": 9.677}, "sites": [["Rb", "1a", 0, 0, 0], ["Rb", "2d", "1/3", "2/3", 0.3589], ["Tl", "1b", 0, 0, 0.5], ["W", "2d", "1/3", "2/3", 0.7971], ["S", "2d", "1/3", "2/3", 1.0204], ["S", "6i", 0.169, 0.831, 0.7184]], "relaxed_in": "r²SCAN+rVV10", "starting_structure": "a calculated one from the Alexandria database"}, "values": {"band_gap_eV": 2.4, "gap_type": "indirect", "valence_top_at": "K", "conduction_bottom_at": "L", "least_direct_gap_eV": 2.6, "least_direct_gap_at": "K", "band_gap_with_spin_orbit_eV": 2.27, "least_direct_gap_with_spin_orbit_eV": 2.33}, "ground_state": {"method": "r²SCAN+rVV10", "program": "dft", "energy_above_hull_meV_per_atom": 72, "band_gap_eV": 1.93, "band_gap_with_spin_orbit_eV": 1.82, "magnetic_order": "none"}, "run_times": {"this_property": ["HSE06 single point with band energies, 2 runs (14 atoms): 41 s (18 k-points, bands at 1 k-point) and 60 s (36 k-points, bands at 3 k-points) on 16 vCPUs (Intel Xeon).", "HSE06+SOC single point with band energies (14 atoms, 18 k-points, bands at 1 k-point): 1.7 min on 32 vCPUs (Intel Xeon).", "Together these used 82 vCPU-minutes."]}}